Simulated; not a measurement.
{"formula": "C26H22MnN12", "space_group": "P-1", "property": "refractive index and optical absorption", "method": {"name": "r²SCAN+rVV10 by independent particles, moved to HSE06's gap, without excitons, local fields, phonons or spin–orbit coupling", "program": "dft", "known_error": "We have no test on magnets, and in our tests on 54 other crystals with direct gaps over 1.2 eV, it missed the refractive index measured below the gap by 3% on average."}, "notes": ["In a magnet one shift for all transitions is crude, and those within an ion's own shell, which colour many such crystals, are missing. Local fields would lower the index and the absorption most for light polarised perpendicular to its chains.", "The onsets share the error of HSE06's gap. We have no test on such magnets, and in our tests on 44 magnetic insulators of 3d metals HSE06 missed the measured gap by 0.7 eV on average.", "Coordinates of k are in the reciprocal axes of the conventional cell.", "The remaining notes are on the crystal's structure and ground state.", "r²SCAN makes azides too stable beside N₂. So an azide can seem stable though the real one would release energy by giving off N₂.", "Without a U, the gap in r²SCAN+rVV10 of a compound with moments on an open d shell can be several times too narrow.", "r²SCAN+rVV10 can choose the wrong magnetic order, or give one to a crystal that really has none."], "caution": "Some of these results are doubtful; see the notes after them.", "structure": {"cell": {"a": 8.062, "b": 8.506, "c": 10.467, "alpha": 65.87, "beta": 84.05, "gamma": 70.5}, "sites": [["Mn", "1a", 0, 0, 0], ["C", "2i", 0.1121, 0.2085, 0.6149], ["C", "2i", 0.129, 0.0243, 0.6808], ["C", "2i", 0.1259, 0.7571, 0.8205], ["C", "2i", 0.1649, 0.2721, 0.4777], ["C", "2i", 0.1949, 0.9107, 0.6074], ["C", "2i", 0.2308, 0.1571, 0.406], ["C", "2i", 0.2469, 0.9738, 0.47], ["C", "2i", 0.2458, 0.5745, 0.6775], ["C", "2i", 0.2964, 0.6178, 0.1527], ["C", "2i", 0.3605, 0.8475, 0.1765], ["C", "2i", 0.4259, 0.45, 0.7408], ["C", "2i", 0.4576, 0.4931, 0.2137], ["C", "2i", 0.4781, 0.2687, 0.7579], ["N", "2i", 0.0884, 0.9229, 0.8149], ["N", "2i", 0.1173, 0.2168, 0.921], ["N", "2i", 0.1782, 0.2753, 0.9832], ["N", "2i", 0.1897, 0.7414, 0.6997], ["N", "2i", 0.2383, 0.3345, 0.0429], ["N", "2i", 0.248, 0.7933, 0.1317], ["H", "2i", 0.0621, 0.2955, 0.6716], ["H", "2i", 0.1131, 0.64, 0.91], ["H", "2i", 0.1553, 0.4144, 0.4239], ["H", "2i", 0.1498, 0.5029, 0.7227], ["H", "2i", 0.2026, 0.5753, 0.1188], ["H", "2i", 0.2411, 0.6103, 0.5647], ["H", "2i", 0.2668, 0.2128, 0.2978], ["H", "2i", 0.2966, 0.885, 0.4147], ["H", "2i", 0.3195, 0.9901, 0.1587], ["H", "2i", 0.3918, 0.2167, 0.7254], ["H", "2i", 0.4905, 0.3546, 0.2225]], "relaxed_in": "r²SCAN+rVV10", "starting_structure": "a measured one from the Crystallography Open Database"}, "values": {"refractive_index_at_long_wavelengths": 1.78, "electronic_permittivity": 3.16, "refractive_index_at_589_nm": 1.82, "refractive_index_at_589_nm_by_polarisation": {"at 27° from a": 1.68, "at 34° from c": 1.79, "at 8° from b": 1.98}, "birefringence_at_long_wavelengths": 0.273, "birefringence_at_589_nm": 0.299, "abbe_number": 24, "onset_of_direct_absorption_at_1_per_μm_eV": 3.31, "onset_above_band_gap_eV": 0.14, "onset_of_direct_absorption_at_10_per_μm_eV": 5.12, "direct_absorption_at_589_nm_per_μm": 0, "efficiency_of_an_ideal_solar_cell_0.5_μm_thick_by_direct_absorption_percent": 1.4}, "ground_state": {"method": "r²SCAN+rVV10", "program": "dft", "energy_above_hull_meV_per_atom": 232, "magnetic_order": "ferromagnetic", "kind_of_order_is_decided_in_this_method": false}, "notes_on_the_results": {"notes": ["Every transition is moved up by 1.34 eV, which makes the least direct gap 3.29 eV, as in HSE06. The band gap in HSE06 is 3.16 eV, and without a phonon or the flip of a spin nothing is absorbed between the two.", "The transition across r²SCAN+rVV10's least direct gap, at the zone-boundary point k = (0.5, 0, −0.5), is weak: its Kane energy 2|p|²/m is 0.03 eV, as a mean over polarisations. The first transition at that point whose mean Kane energy is 1 eV or more lies 2.20 eV higher.", "Some polarisation reaches 1 per μm at 3.29 eV, but from 4.05 to 4.37 eV none does, and only at 4.74 eV do they all. The first polarisation lies at 14° from b and the last at 58° from c, 76° apart. In between, the strongest absorption falls back to 0.05 per μm, at 4.25 eV.", "Up to 10 eV, the mean ε₂, smoothed, has peaks of 4.7 at 5.9 eV, 6.7 at 6.8 eV, 1.1 at 8.7 eV and 1.3 at 9.2 eV.", "Sunlight (AM1.5G) offers 1.2 mA/cm² above the band gap of 3.16 eV, of which a film 500 nm thick on a mirror, with no reflection at its front, absorbs 0.5 by direct transitions. With only the radiative loss of a perfect absorber with that gap, a film's efficiency would be 1.4%.", "A weaker band lies below the main absorption, and the onset at 1 per μm may be either's.", "The remaining notes are on the crystal's structure and ground state.", "Its volume ends 5% smaller than in the measured structure from which it began. The calculation leaves out thermal and zero-point expansion.", "The magnetic order is undecided, since the lowest states are too close to rank with confidence. The spins lie 8.1 Å or more apart and hardly couple, so they would be paramagnetic at all but the lowest temperatures."]}, "run_times": {"this_property": ["HSE06 single point with band energies (61 atoms, 18 k-points, bands at 6 k-points, spin-polarised): 69 s on 32 vCPUs (AMD EPYC).", "r²SCAN+rVV10 single point with independent-particle optics, with its SCF unconverged, 2 runs (61 atoms, 80 k-points, spin-polarised): 9.0 min (154 empty bands) and 9.0 min (1 k-point for the optics, 84 empty bands) on 16 vCPUs (AMD EPYC).", "r²SCAN+rVV10 single point with independent-particle optics, 2 runs (61 atoms, 80 k-points, spin-polarised): 2.5 min (1 k-point for the optics, 84 empty bands) and 51 min (154 empty bands) on 16 vCPUs (AMD EPYC).", "Together these used 20 vCPU-hours."]}}